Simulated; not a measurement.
{"formula": "Eu2Cu(SO4)2(TeO3)2", "space_group": "P-1", "property": "electric field gradients and quadrupole couplings", "method": {"name": "r²SCAN+U (U = 3 eV on Cu)", "program": "dft", "known_error": "In our tests on 74 crystals, none a known magnet or with a U, 83 quadrupole couplings lay typically 10% from the measured ones, but small ones can be far off, and in four salts with nearly degenerate d orbitals Fe's Mössbauer splittings were mostly 1.6 to 3 times too large."}, "notes": ["The gradients are for atoms at rest. Vzz is the tensor's principal value of largest size. A coupling is the size of eQVzz/h, for the isotope's tabulated quadrupole moment Q (Stone, IAEA, INDC(NDS)-0833, 2021). A site's number counts its element's sites in the structure's order.", "Spin–orbit coupling is left out, which can move the gradients at and beside Eu and Te. In our tests it moved some heavy elements' by next to nothing, and Bi's in Bi₂Se₃ by over half.", "The gradients are those of the magnetic state, whose order, uneven filling of the orbitals or slight distortion can give a site a gradient or an asymmetry that the structure's symmetry forbids. Where it makes a site's atoms differ, the largest is given. An NQR line leaves out the hyperfine field of that order, which would split it.", "The remaining notes are on the crystal's structure and ground state.", "r²SCAN puts Eu's filled 4f levels too high, which narrows the gap of a compound of divalent Eu or closes it, and its volume can be 5% too small. It also binds trivalent Eu too weakly, by about 0.6 eV for each Eu atom beyond its usual error, in our test against measurement.", "Beside the open 4f shell of trivalent Ce, Eu or Yb, the gap in r²SCAN+U usually opens at the 4f levels, and was 4 to 8 times too narrow in our tests on five oxides.", "r²SCAN+U can choose the wrong magnetic order, or give one to a crystal that really has none."], "caution": "Some of these results are doubtful; see the notes after them.", "values": {"sites": {"Eu": {"Vzz_1e21_V_per_m2": null}, "Cu": {"Vzz_1e21_V_per_m2": -18.2, "asymmetry": 0.25, "Vzz_axis": "at 88° to its shortest bond (to O)", "isotope": "63Cu", "quadrupole_coupling_size_MHz": 96.9, "highest_NQR_line_MHz": 48.9}, "Te": {"Vzz_1e21_V_per_m2": -48.0, "asymmetry": 0.19}, "S": {"Vzz_1e21_V_per_m2": -1.62, "asymmetry": 0.93, "isotope": "33S", "quadrupole_coupling_size_MHz": 2.72, "highest_NQR_line_MHz": 1.54}, "O1": {"Vzz_1e21_V_per_m2": 12.4, "asymmetry": 0.26, "isotope": "17O", "quadrupole_coupling_size_MHz": 7.7, "highest_NQR_line_MHz": 2.28}, "O2": {"Vzz_1e21_V_per_m2": 12.9, "asymmetry": 0.08, "isotope": "17O", "quadrupole_coupling_size_MHz": 7.98, "highest_NQR_line_MHz": 2.39}, "O3": {"Vzz_1e21_V_per_m2": 12.9, "asymmetry": 0.19, "isotope": "17O", "quadrupole_coupling_size_MHz": 8.01, "highest_NQR_line_MHz": 2.39}, "O4": {"Vzz_1e21_V_per_m2": 9.4, "asymmetry": 0.37, "isotope": "17O", "quadrupole_coupling_size_MHz": 5.82, "highest_NQR_line_MHz": 1.7}, "O5": {"Vzz_1e21_V_per_m2": 10.2, "asymmetry": 0.09, "isotope": "17O", "quadrupole_coupling_size_MHz": 6.28, "highest_NQR_line_MHz": 1.88}, "O6": {"Vzz_1e21_V_per_m2": 9.72, "asymmetry": 0.82, "isotope": "17O", "quadrupole_coupling_size_MHz": 6.02, "highest_NQR_line_MHz": 1.64}, "O7": {"Vzz_1e21_V_per_m2": 13.3, "asymmetry": 0.08, "isotope": "17O", "quadrupole_coupling_size_MHz": 8.24, "highest_NQR_line_MHz": 2.47}}}, "structure": {"cell": {"a": 5.213, "b": 7.978, "c": 8.22, "alpha": 61.88, "beta": 74.32, "gamma": 85.3}, "sites": [["Eu", "2i", 0.0668, 0.2518, 0.5174], ["Cu", "1a", 0, 0, 0], ["Te", "2i", 0.4922, 0.7317, 0.1511], ["S", "2i", 0.2567, 0.7467, 0.7543], ["O", "2i", 0.1461, 0.5864, 0.745], ["O", "2i", 0.1376, 0.7472, 0.9367], ["O", "2i", 0.1868, 0.9205, 0.5937], ["O", "2i", 0.2552, 0.9287, 0.153], ["O", "2i", 0.2624, 0.5628, 0.3872], ["O", "2i", 0.2678, 0.1851, 0.7625], ["O", "2i", 0.4519, 0.265, 0.2761]], "relaxed_in": "r²SCAN+U (U = 3 eV on Cu)", "starting_structure": "a measured one from the Crystallography Open Database"}, "ground_state": {"method": "r²SCAN+U", "program": "dft", "energy_above_hull_meV_per_atom": 0, "magnetic_order": "ferromagnetic", "kind_of_order_is_decided_in_this_method": false}, "notes_on_the_results": {"notes": ["In 10²¹ V/m², Vzz comes out as +5.9 (asymmetry 0.67) at Eu. That isn't given as a value, since the f shell isn't half full, and this calculation can't be relied on for which of its orbitals are filled.", "By Löwdin's projections, Cu's d orbitals hold 9.25 electrons, and dxy + dx²−y² − (dxz + dyz)/2 − dz² is −0.67, with z along the axis of Vzz. These counts move charge from anions to cations, so they compare only between sites with like neighbours, and to about 0.03 electron. A positive imbalance makes Vzz more positive, but uneven p orbitals, which aren't counted, often outweigh it.", "Where the asymmetry is near 1, Vzz's sign and axis say little.", "The remaining notes are on the crystal's structure and ground state.", "Its Eu has a moment of about 6 μB, which marks it as trivalent, or nearly so. The real trivalent ion has no moment in its ground state, since its orbital moment, which is left out here, cancels its spin. r²SCAN+U also puts its one empty majority-spin 4f level at or just above the Fermi level, which closes any real gap or makes it far too narrow.", "The magnetic order is undecided, since the lowest states are too close to rank with confidence.", "The electrons with a U may settle in several states, and this is the lowest that a search found in this cell."]}, "run_times": {"this_property": ["r²SCAN+U single point with electric field gradients (21 atoms, 160 k-points, spin-polarised): 2.3 min on 16 vCPUs (AMD EPYC).", "r²SCAN+U single point (21 atoms, 160 k-points, spin-polarised): 2.8 min on 16 vCPUs (AMD EPYC).", "Together these used 82 vCPU-minutes."]}}